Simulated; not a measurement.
{"formula": "Sc2CoGeSi", "space_group": "C2/m", "property": "altermagnetism and spin splitting", "method": {"name": "r²SCAN", "program": "dft", "known_error": "Its classing of a given order agreed with a second analysis for all 137 antiferromagnets in our tests, so it is as sure as the calculated order and structure."}, "notes": ["The remaining notes are on the crystal's structure and ground state.", "r²SCAN puts the magnetic metals Cr, Fe and Co too low in energy beside many of their compounds, so one that has been made can seem unstable, most of all where that element is among its competing phases.", "r²SCAN can give a metal moments that are too large, or that the real one lacks, and can choose the wrong order."], "caution": "The crystal's structure or ground state is in some doubt; see the notes after the results.", "structure": {"cell": {"a": 9.858, "b": 3.974, "c": 9.547, "beta": 118.65}, "sites": [["Sc", "4i", 0.0026, 0, 0.3333], ["Sc", "4i", 0.1829, 0, 0.1089], ["Co", "4i", 0.2703, 0, 0.622], ["Ge", "4i", 0.4813, 0, 0.1271], ["Si", "4i", 0.3541, 0, 0.4315]], "relaxed_in": "r²SCAN", "starting_structure": "a calculated one, made by putting other elements into a structure from the Materials Project or the Crystallography Open Database and relaxing it with the learned potential PET-OMat"}, "values": {"is_altermagnet": false, "largest_spin_moment_within_a_sphere_μB": 0.74}, "ground_state": {"method": "r²SCAN", "program": "dft", "energy_above_hull_meV_per_atom": 3, "magnetic_order": "antiferromagnetic", "kind_of_order_is_decided_in_this_method": false}, "notes_on_the_results": {"notes": ["In the calculated order, spins are parallel out to 3.97 Å, and opposed in all of the Co–Co pairs at 4.68 Å and in all at 5.31 Å. The real crystal's pattern can be another.", "It isn't an altermagnet, since a translation takes one spin's atoms to the other's, which makes the two spins' bands the same at every k-point. None of the orders that were searched is one.", "The remaining notes are on the crystal's structure and ground state.", "The magnetic order is undecided, since the lowest states are too close to rank with confidence."]}}